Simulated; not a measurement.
{"formula": "BaInGe2S6", "space_group": "C2/c", "property": "Bader charges", "method": {"name": "r²SCAN+rVV10, with Bader's analysis of the density", "program": "our DFT code", "known_error": "In our tests on over 100 crystals, our DFT code's and VASP's mean charges of an element differed by 0.01 e in the median, and by about 0.3 e at most, in perchlorates, where our DFT code's match a calculation with all the electrons."}, "notes": ["A Bader charge is not an oxidation state: in a salt it's usually smaller, and in an alloy it also counts how the atoms share the space.", "Our own script averages the atoms' charges, and gives any maximum of the density on a bond between two like atoms of a non-metal or metalloid to those atoms.", "Electrons between the atoms, as in an electride, count as an atom's unless the density has a maximum there."], "structure": {"cell": {"a": 12.313, "b": 11.457, "c": 7.317, "beta": 108.5}, "sites": [["Ba", "4e", 0, 0.1835, 0.25], ["In", "4e", 0, 0.6031, 0.25], ["Ge", "8f", 0.2048, 0.0944, 0.7709], ["S", "8f", 0.1035, 0.4167, 0.1306], ["S", "8f", 0.1358, 0.0265, 0.0079], ["S", "8f", 0.1572, 0.2785, 0.6692]], "relaxed_in": "r²SCAN+rVV10", "starting_structure": "a calculated one from the Alexandria database"}, "values": {"mean_charges_e": {"Ba": 1.53, "In": 1.44, "Ge": 1.26, "S": -0.91}, "mean_basin_volumes_Å3": {"Ba": 26.1, "In": 16.6, "Ge": 14.4, "S": 28.8}}, "ground_state": {"method": "r²SCAN+rVV10", "program": "our DFT code", "energy_above_hull_meV_per_atom": 98, "magnetic_order": "none"}, "run_times": {"this_property": ["Our DFT code, r²SCAN+rVV10 single point with Bader charges (20 atoms, 196 k-points): 34 s on 16 vCPUs (AMD EPYC)."]}}